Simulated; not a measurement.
{"formula": "CoRuP4", "space_group": "P2/m", "property": "plasma frequency and Fermi velocity", "method": {"name": "r²SCAN", "program": "The DFT code and BoltzTraP2 26.3.1", "known_error": "In our tests on 28 metals, its plasma frequencies missed the measured ones by 13% in the median and were mostly too high, most of all in the magnets Fe and FeSn, at 1.7 and 2.6 times the measured."}, "notes": ["BoltzTraP2 interpolated the bands from 670 irreducible k-points. The sums over the Fermi surface are at 300 K, without spin–orbit coupling. The plasma frequency is Drude's, unscreened. All electrons are taken to have one mean free path λ, which isn't calculated. Correlations that make electrons heavier are left out.", "The remaining notes are on the crystal's structure and ground state.", "r²SCAN puts the magnetic metals Cr, Fe and Co too low in energy beside many of their compounds, so one that has been made can seem unstable, most of all where that element is among its competing phases."], "values": {"plasma_frequency_eV": 2.19, "rms_fermi_velocity_1e5_m_per_s": 3.92, "resistivity_times_mean_free_path_1e-16_ohm_m2": 40.9, "lowest_plasma_frequency_eV": 1.56, "highest_plasma_frequency_eV": 2.91, "resistivity_times_mean_free_path_along_best_axis_1e-16_ohm_m2": 23.2, "resistivity_times_mean_free_path_along_worst_axis_1e-16_ohm_m2": 79.7}, "structure": {"cell": {"a": 4.959, "b": 2.906, "c": 5.732, "beta": 89.97}, "sites": [["Co", "1a", 0, 0, 0], ["Ru", "1h", 0.5, 0.5, 0.5], ["P", "2m", 0.1604, 0, 0.6351], ["P", "2n", 0.3209, 0.5, 0.1199]], "relaxed_in": "r²SCAN", "starting_structure": "a guess, made by putting other elements into a structure that a learned potential had relaxed, and scaling its cell"}, "ground_state": {"method": "r²SCAN", "program": "dft", "energy_above_hull_meV_per_atom": 34, "magnetic_order": "none"}, "notes_on_the_results": {"notes": ["The plasma frequency is 2.91 eV along b, 1.85 at 23° from [101] and 1.56 at 15° from [10−1], with a root mean square of 2.19. On their own k-mesh, these sums have 0.16 states per eV and atom at the Fermi level.", "The resistivity times λ is 23.2 × 10⁻¹⁶ Ω m² along b, 56.7 at 22° from [101] and 79.7 at 14° from [10−1], with a harmonic mean of 40.9."]}, "run_times": {"this_property": ["r²SCAN single point with band energies (6 atoms, 512 k-points, bands at 234 k-points): 17 s on 4 vCPUs (AMD EPYC).", "r²SCAN single point with band energies, 2 runs (6 atoms, 512 k-points): 8 s (bands at 670 k-points) and 8 s (bands at 320 k-points) on 16 vCPUs (AMD EPYC).", "BoltzTraP2, band interpolation and Boltzmann transport, 2 runs (6 atoms, 2 bands): 2 s (234 irreducible k-points) and 3 s (670 irreducible k-points) on 4 vCPUs (AMD EPYC).", "Together these used 5.7 vCPU-minutes."]}}